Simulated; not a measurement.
{"what": "Modifying a surface, as before an etch: added Cl, on bare Au(111)", "coverage": "9 Cl atoms in the cell, which is 10.3 per nm², or 3/4 for each (1×1) cell of the unreconstructed face", "series": "The coverage changes, through 1, 3, 4, 6, 9, 12 and 18 in the cell.", "method": "Plane-wave PAW DFT in our DFT code, with a smooth cutoff centred on 570 eV, a shifted 4×4 mesh, a dipole correction, and Gaussian smearing of 0.2 eV, extrapolated to zero. Slabs and gases were relaxed in r²SCAN+rVV10. RPBE and rev-vdW-DF2 are single points on the r²SCAN+rVV10 structures and lattice, and of those only rev-vdW-DF2 has dispersion. The cell keeps the untreated lattice, so a modified layer can be strained. Energies have no zero-point, thermal or spin–orbit terms, and none is a barrier. Each slab's energy had a search for lower electronic states, spin-polarised ones included. Each gas is the lowest of a few shapes, in each functional's own lowest spin, which needn't be the measured ground state.", "starting_surface": "Au₆₀, over 87.4 Å². The slab was cut from the bulk crystal, with 5 atomic layers. The lowest 2 are held at the bulk's places. It lacks any reconstruction that needs a larger cell or another number of atoms, which the real clean face can have.", "search": "Basin hopping with short anneals, on the learned potentials PET-MAD-XS and PET-MAD-S (1.6), which have no spin, tried 11,242 structures, with the added atoms on the surface, in its bonds and beneath it. From the lowest, 200 more were tried on another learned potential. The lowest structures on like materials, at a lower coverage (repeated at other sites) and with other added elements were also tried here, first on a learned potential. The surface's own atoms could move, but none was added or lost. A structure didn't count if a molecule had come off, if two like added atoms had bonded, if one lay among the held atoms, or if it stood over 6 Å above the starting top. DFT calculated 20 of them and relaxed 16, with PET-MAD-S choosing the optimiser's steps. DFT ranked them without spin, apart from the few that had a search for lower states. The lowest in this cell needn't be the real surface's form, nor one that it can reach.", "known_errors": "This kind's check against measurements passed for structures, and missed for energies and levels. In r²SCAN+rVV10, 25 bond lengths of adatoms on metals, Si and Ge were off by a mean 1.3% (0.03 Å), and the commonest site was right in all 30 layers, though for I on Ni(100) the lowest structure was a rebuilt one, and not the measured overlayer. It overbound H, O, Cl and I on metals by a mean 12% of the bond to the free atom (0.41 eV in 14 cases, against a mark of 8%), and by 28% in the four with a halogen. On those 14, rev-vdW-DF2 erred by 12% and RPBE by 5%. They take the lowest calculated coverage, which can be below the measured one. In r²SCAN+rVV10, eight changes of a work function, ionisation energy or electron affinity were off by a mean 38% (0.51 eV, against a mark of 25%), and 11 of 12 measured signs were right. The largest error was 87% (2.6 eV), for O on diamond, where the search found a rebuilt layer that the real surface needn't have. Against nine measured enthalpies of reactions among main-group gases, the bare electronic energies were off by a mean 2% (0.16 eV) in r²SCAN+rVV10, 8% in RPBE, 5% in rev-vdW-DF2 and 2% in HSE06. Against four of tungsten's fluorides, which also lack spin–orbit coupling, r²SCAN+rVV10 overbound by a mean 7% (0.9 eV). Removal energies haven't been checked against measurements, and aren't etch rates. They can jump by several eV between coverages, with how well the hole heals. Of about 1,600 whose remaining atoms another calculation also reached, a fifth were over 10% lower with the rest in its lowest known form. RPBE's removal energies can be far below the others'. In one test each on Si, TiN and HfO₂, relaxing the slabs in RPBE at its own volume raised them by 1, 5 and 19% (up to 0.65 eV), which closed under a fifth of that difference. A second search, twice as hard and from another seed, ended over 0.05 eV a cell above or below the first in 3 of 78 plain overlayers, and in 33 of 76 rebuilt layers. Those 33 differed by a median 3% of the mean reaction energy (0.04 eV), and four by over 10%. On the same structures and one k-point, VASP differed from our DFT code by a mean 0.7% in both 173 reaction energies (0.01 eV) and 100 removal energies (0.03 eV). Lower structures can still have been missed. A rebuilt layer's shift of levels depends on the structure that its search ended in, which all the methods share. In 76 such layers a second search moved it by a mean 22% (0.24 eV) in r²SCAN+rVV10, and by up to 2 eV, with a change of sign. It moved 78 plain overlayers' shifts by a mean 4%, and seven of those by 0.05 to 0.5 eV.", "lowest_structure_in_r²SCAN+rVV10": "Back bonds broken in the cell: 9. Added atoms that lie beneath a neighbour: 2. Atoms other than H, N, O, S and halogens that lie over 1.2 Å from the starting places that they best match: 1 Au (up to 5.5 Å; 1 lifted by over 1.5 Å, and at most 3.6).", "reaction_energies_eV (negative is downhill)": [{"reaction": "1/2 Cl₂(g) → Cl(surface)", "mean_from_the_starting_surface": {"r²SCAN+rVV10": -1.0, "RPBE": -0.41, "rev-vdW-DF2": -0.82}, "methods_on_its_sign": "they agree", "mean_from_6_to_9_in_the_cell": {"r²SCAN+rVV10": -0.6, "RPBE": -0.16, "rev-vdW-DF2": -0.49}}, {"reaction": "Cl(g) → Cl(surface)", "mean_from_the_starting_surface": {"r²SCAN+rVV10": -2.31, "RPBE": -1.7, "rev-vdW-DF2": -2.23}, "methods_on_its_sign": "they agree"}, {"reaction": "HCl(g) → Cl(surface) + 1/2 H₂(g)", "mean_from_the_starting_surface": {"r²SCAN+rVV10": -0.04, "RPBE": 0.5, "rev-vdW-DF2": 0.04}, "methods_on_its_sign": "they disagree"}], "taking_off_an_atom": {"about": "The energy to take one atom of the surface into the gas, alone or with ligands from within 5 Å. PET-MAD-S ranked up to 12 unlike atoms that have enough within that reach, mostly with only their own and the nearest others, and DFT relaxed what the easiest of those left behind. That had no further search, so each value is an upper bound on its reaction's energy in this cell. A lone atom was taken from a modified site. Bonds and moves are net changes, since a like atom can drop into the hole. Only these products were tried.", "from_this_surface": [{"leaves_as": "AuCl₂(g)", "its_unpaired_electrons_in_r²SCAN+rVV10": 1, "energy_eV": {"r²SCAN+rVV10": 1.81, "RPBE": 0.79, "rev-vdW-DF2": 1.57}, "methods_on_the_sign": "they agree", "bonds_cut": {"Au–Cl": 2}, "net_bonds_gained_by_the_rest": {"Au–Cl": 1}, "its_ligands": "It had 2 of its 2 ligands already.", "atoms_tried": 9, "largest_move_of_the_rest_Å": 0.9}, {"leaves_as": "AuCl(g)", "its_unpaired_electrons_in_r²SCAN+rVV10": 0, "energy_eV": {"r²SCAN+rVV10": 3.13, "RPBE": 0.87, "rev-vdW-DF2": 2.58}, "methods_on_the_sign": "they agree", "bonds_cut": {"Au–Au": 8, "Au–Cl": 3}, "net_bonds_gained_by_the_rest": {"Au–Cl": 2}, "its_ligands": "It had 1 of its 1 ligand, but by the net change it left 1 of those behind, and took 1 from other atoms.", "atoms_tried": 9, "largest_move_of_the_rest_Å": 1.2}, {"leaves_as": "AuCl₃(g)", "its_unpaired_electrons_in_r²SCAN+rVV10": 0, "energy_eV": {"r²SCAN+rVV10": 2.23, "RPBE": 0.66, "rev-vdW-DF2": 1.92}, "methods_on_the_sign": "they agree", "bonds_cut": {"Au–Cl": 2}, "its_ligands": "It had 3 of its 3 ligands already.", "atoms_tried": 9, "largest_move_of_the_rest_Å": 1.7}], "from_the_starting_surface": [{"leaves_as": "Au(g)", "its_unpaired_electrons_in_r²SCAN+rVV10": 1, "energy_eV": {"r²SCAN+rVV10": 4.62, "RPBE": 3.02, "rev-vdW-DF2": 4.09}, "methods_on_the_sign": "they agree", "bonds_cut": {"Au–Au": 9}, "atoms_tried": 1, "largest_move_of_the_rest_Å": 0.1}]}, "the_modified_layer": {"about": "All in r²SCAN+rVV10, as means over each group. For the surface's own atoms, two numbers are the values before and after the modification. Bonds are judged by distance. A back bond joins two of the starting surface's atoms, other than H and terminal groups, and counts as broken once it's 25% longer or another atom has gone into it. ICOHP (more negative for a stronger covalent bond, and not a bond energy) and the bond order ICOBI come from our DFT code's own, still provisional projection, and compare only between bonds of the same elements. Bader's charges are left out where their basins are in doubt. Löwdin's depend on the projection, and show only trends.", "added_atoms": [{"atoms": "5 Cl, bonded to 2 Au", "height_over_those_Å": 1.94, "Bader_charge_e": -0.35, "Löwdin_charge_e": -0.38, "Cl–Au": {"length_Å": 2.491, "range_Å": [2.39, 2.76], "ICOHP_eV": -1.59, "ICOBI": 0.26}}, {"atoms": "2 Cl, bonded to 2 Au, with at least one of those over 0.6 Å above it", "height_over_those_Å": 0.66, "Bader_charge_e": -0.33, "Löwdin_charge_e": -0.34, "Cl–Au": {"length_Å": 2.43, "range_Å": [2.35, 2.51], "ICOHP_eV": -1.89, "ICOBI": 0.29}}, {"atoms": "2 Cl, bonded to 1 Au", "height_over_those_Å": 1.18, "Bader_charge_e": -0.3, "Löwdin_charge_e": -0.3, "Cl–Au": {"length_Å": 2.259, "ICOHP_eV": -3.16, "ICOBI": 0.56}}], "lowest_and_highest_added_atom_over_the_starting_top_Å": [1.73, 4.84], "mean_distance_to_the_nearest_like_added_atom_Å": {"Cl": 3.36}, "the_surface's_atoms": [{"atoms": "10 Au, bonded to 1 Cl of the added atoms", "rise_Å": -0.07, "Bader_charge_e": [-0.03, 0.17], "change_of_Löwdin_charge_e": 0.23, "back_bonds_an_atom": {"before": 9.0, "kept": 8.5, "broken": 0.5}, "kept_back_bonds": {"to": "Au", "length_Å": [2.907, 2.881], "ICOHP_eV": [-0.67, -0.67], "ICOBI": [0.106, 0.103]}}, {"atoms": "1 Au, bonded to 2 Cl of the added atoms", "rise_Å": -0.02, "Bader_charge_e": [-0.03, 0.23], "change_of_Löwdin_charge_e": 0.28, "back_bonds_an_atom": {"before": 9.0, "kept": 8.0, "broken": 1.0}, "kept_back_bonds": {"to": "Au", "length_Å": [2.908, 2.898], "ICOHP_eV": [-0.67, -0.65], "ICOBI": [0.105, 0.102]}}, {"atoms": "1 lifted Au, bonded to 4 Cl of the added atoms", "rise_Å": 3.61, "Bader_charge_e": [-0.04, 0.84], "change_of_Löwdin_charge_e": 0.9, "back_bonds_an_atom": {"before": 9.0, "kept": 0.0, "broken": 9.0}}], "broken_back_bonds_in_the_cell": 9}, "levels_eV": {"work_function_before_and_after": {"r²SCAN+rVV10": [5.27, 7.21], "RPBE": [4.99, 6.89], "rev-vdW-DF2": [5.44, 7.13]}, "its_change": {"r²SCAN+rVV10": 1.94, "RPBE": 1.9, "rev-vdW-DF2": 1.68}}, "other_structures": {"others_that_r²SCAN+rVV10_relaxed_to_within_0.01_to_0.2_eV_a_cell": 8, "some_with_other_sites_or_bonds (which needn't be the next lowest)": [{"r²SCAN+rVV10_energy_above_this_one_eV_a_cell": 0.19, "added_atoms": "3 Cl bonded to 1 Au; 3 Cl bonded to 2 Au; 2 Cl bonded to 2 Au, with at least one of those over 0.6 Å above it; 1 Cl bonded to 3 Au. Broken bonds of the surface's own: 9."}, {"r²SCAN+rVV10_energy_above_this_one_eV_a_cell": 2.07, "added_atoms": "3 Cl bonded to 1 Au; 3 Cl bonded to 3 Au, in an fcc hollow; 3 Cl bonded to 3 Au, in an hcp hollow. Broken bonds of the surface's own: 0."}]}, "structure": {"about": "Relaxed in r²SCAN+rVV10, in Cartesian Å, and without its 36 deepest atoms.", "cell": [[10.044, 0.0, 0.0], [-5.022, 8.698, 0.0], [0.0, 0.0, 29.0]], "added": ["Cl -2.64 6.81 16.32", "Cl 1.65 1.23 16.21", "Cl -0.48 7.14 13.95", "Cl 3.80 1.77 13.91", "Cl 6.62 4.73 13.53", "Cl 2.96 5.29 13.44", "Cl -4.79 8.30 13.26", "Cl 7.28 1.24 13.25", "Cl 0.11 3.15 13.21"], "others": ["Au -1.96 8.57 15.09", "Au -0.85 7.24 11.47", "Au 4.20 4.33 11.46", "Au 4.20 1.44 11.45", "Au 6.67 2.91 11.45", "Au -3.38 5.87 11.40", "Au 1.61 5.76 11.39", "Au 1.73 0.03 11.38", "Au 1.65 8.59 11.37", "Au -0.91 4.38 11.37", "Au 1.70 2.84 11.37", "Au 4.12 7.25 11.34", "Au 5.84 4.30 9.13", "Au -1.69 8.69 9.11", "Au 5.85 1.44 9.11", "Au 8.36 2.84 9.11", "Au 3.31 2.88 9.11", "Au 0.83 7.22 9.10", "Au -1.68 5.77 9.10", "Au 0.78 1.43 9.08", "Au 3.35 5.80 9.07", "Au 8.38 0.01 9.07", "Au 5.87 7.22 9.06", "Au 0.81 4.32 9.05"]}, "run_times": ["r²SCAN+rVV10 relaxation of the starting surface in our DFT code, with other functionals' single points (60 atoms): 2,122 s on 16 vCPUs (Intel Xeon).", "r²SCAN+rVV10 relaxations of a gas in our DFT code, with other functionals' single points, 8 runs (1 to 4 atoms): 29 to 2,242 s each on 8 vCPUs (AMD EPYC, AMD EPYC 9755).", "relaxations with the treatment undone, on the learned potential PET-MAD-S (1.6): 22 s on 32 vCPUs (AMD EPYC 9755).", "r²SCAN+rVV10 relaxations of the surfaces that products leave behind, in our DFT code, with other functionals' single points, 2 runs (59 to 67 atoms): 1,053 to 5,764 s each on 32 vCPUs (AMD EPYC, Intel Xeon).", "basin hopping on the learned potentials PET-MAD-XS and PET-MAD-S (1.6), 2 runs (69 atoms): 918 to 1,341 s each on 16 vCPUs (AMD EPYC, Intel Xeon).", "random changes to structures, with no calculation: 4 s on 4 vCPUs (AMD EPYC).", "relaxations with a learned potential, and not DFT, 4 runs (69 atoms): 2 to 22 s each on one shared H100.", "r²SCAN+rVV10 relaxations of a coverage's candidates in our DFT code, with other functionals' single points (69 atoms): 21,640 s on 32 vCPUs (Intel Xeon).", "a look for atoms to remove, on the learned potential PET-MAD-S (1.6): 46 s on 32 vCPUs (AMD EPYC 9755)."]}